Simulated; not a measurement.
{"formula": "Rh", "space_group": "Fm-3m", "property": "phonon spectrum", "method": {"name": "harmonic phonons by finite displacements in r²SCAN", "program": "The DFT code for the forces and phonopy 4.13 for the interpolation, with our own scripts for the force constants and sums", "known_error": "In our tests on crystals that r²SCAN makes metals without moments, the entropy at 298 K was typically 2% from the measured one and at worst 13% too low (13 crystals), the highest optical frequency at Γ, without any longitudinal shift, typically 4% and at worst 14% (14), and the zone's boundary wasn't tested."}, "notes": ["The force constants are from frozen waves at 8 distinct wavevectors, on a superlattice that is at least 10 Å across.", "The electrons are smeared by 0.15 eV, which weakens any anomaly that comes from the Fermi surface.", "The sums over the modes are given whether or not the crystal survives to each temperature, and leave out anharmonicity, thermal expansion and the electrons' part.", "The k-points can move a metal's low modes far: in our tests a denser mesh raised one by half in one metal, and made a large imaginary one real in another.", "An instability that the Fermi surface causes between the calculated wavevectors could be missed, as could a weak one to a uniform strain.", "The Debye temperature is that of a Debye spectrum with the same mean frequency, and can lie far from the usual one, which rests on the sound waves.", "The dispersion's lines are in the reciprocal axes of the conventional cell, and run from Γ up to the wave that doubles the primitive cell. A point with * is interpolated, which is least sure for the lowest branches, and can make a real mode imaginary."], "caution": "The crystal's structure or ground state is in some doubt; see the notes after the results.", "structure": {"cell": {"a": 3.8}, "sites": [["Rh", "4a", 0, 0, 0]], "relaxed_in": "r²SCAN", "starting_structure": "a measured one from the Crystallography Open Database"}, "values": {"has_imaginary_modes": false, "highest_frequency_cm-1": 242, "frequencies_at_zone_boundary_cm-1": {"L": [139, 139, 242], "X": [185, 185, 231]}, "dispersion_cm-1": {"(ζ, 0, 0)": {"ζ = 0": [0, 0, 0], "ζ = 1/4*": [70, 70, 125], "ζ = 1/2": [132, 132, 207], "ζ = 3/4*": [171, 171, 232], "ζ = 1": [185, 185, 231]}, "(ζ, ζ, 0)": {"ζ = 0": [0, 0, 0], "ζ = 1/4*": [78, 92, 169], "ζ = 1/2": [138, 160, 225], "ζ = 3/4*": [173, 196, 210], "ζ = 1": [185, 185, 231]}, "(ζ, ζ, ζ)": {"ζ = 0": [0, 0, 0], "ζ = 1/8*": [52, 52, 114], "ζ = 1/4": [96, 96, 195], "ζ = 3/8*": [127, 127, 233], "ζ = 1/2": [139, 139, 242]}}, "density_of_states": {"bin_width_cm-1": 20, "percent_of_modes": [0, 0, 1, 1, 3, 5, 11, 18, 20, 11, 10, 20, 0]}, "mean_frequency_cm-1": 172, "debye_temperature_of_the_mean_frequency_K": 330, "widest_gap_cm-1": 0, "zero_point_energy_meV_per_atom": 32.0, "vibrational_free_energy_meV_per_atom": {"50 K": 32, "100 K": 29, "200 K": 13, "298 K": -15, "600 K": -142, "1000 K": -370}, "vibrational_entropy_J_per_K_mol_atoms": {"50 K": 1.8, "100 K": 8.9, "200 K": 22.1, "298 K": 31.2, "600 K": 48.1, "1000 K": 60.7}, "isochoric_heat_capacity_J_per_K_mol_atoms": {"50 K": 5.3, "100 K": 15.3, "200 K": 21.9, "298 K": 23.5, "600 K": 24.6, "1000 K": 24.8}, "isochoric_specific_heat_at_298_K_J_per_g_K": 0.228, "mean_on_site_force_constant_N_per_m": {"Rh": 191}, "rms_displacement_along_one_axis_at_298_K_Å": {"Rh": 0.059}, "rms_displacement_along_one_axis_at_0_K_Å": {"Rh": 0.032}}, "measured": ["The measured heat capacity is 25 J/(K·mol of atoms), at 298.15 K, from a thermochemical table (quoted by the CRC Handbook of Chemistry and Physics, 2000).", "The measured standard entropy is 31.5 J/(K·mol of atoms), at 298.15 K, from a thermochemical table (quoted by the CRC Handbook of Chemistry and Physics, 2000).", "A measured heat capacity is at constant pressure, and so tends to lie above one at constant volume. It also includes any share of the spins and of the conduction electrons.", "A measured entropy includes any share of the spins and of the conduction electrons, and what expansion adds, which a value at a fixed volume leaves out.", "Measured: Debye temperature 480 K (low-temperature value).", "Measured: Debye temperature 512 K (compiled low-temperature limit).", "Measured: heat capacity 25.4 J/(K·mol of atoms) (fcc, 273 K).", "Measured: heat capacity 25.5 J/(mol K) (293 K, listed as c_v).", "Measured: heat capacity 25 J/(mol K), or 25 J/(K·mol of atoms).", "Measured: standard entropy 31.8 J/(K·mol of atoms) (fcc, 298 K).", "Measured: standard entropy 7.53 cal/(mol K), or 31.5 J/(K·mol of atoms) (fcc).", "Measured: standard entropy 7.53 cal/(mol K) (fcc)."], "ground_state": {"method": "r²SCAN", "program": "dft", "energy_above_hull_meV_per_atom": 0, "magnetic_order": "none"}, "notes_on_the_results": {"notes": ["The zone's boundary is listed only where a wave doubles the cell. The softest mode there moves the atoms mostly across the wavevector.", "The spectrum has no gap wider than 6 cm⁻¹.", "The remaining notes are on the crystal's structure and ground state.", "Learned potentials relaxed some other structures of this formula and put them higher, and DFT didn't calculate them, so one may still be lower."]}, "run_times": {"this_property": ["r²SCAN single point, 3 runs (1 atom, 28×28×28 k-mesh): 4 s each on 4 vCPUs (AMD EPYC), summing to 12 s.", "r²SCAN single point, 7 runs: from 20 s (2 atoms, 10,976 k-points) to 83 s (4 atoms, 5,488 k-points) on 16 vCPUs, summing to 6.7 min.", "phonopy, phonon spectrum and thermal properties from given force constants (1 atom): 3 s on 4 vCPUs (AMD EPYC).", "phonopy, phonon density of states from given force constants (1 atom): 1 s on 4 vCPUs (AMD EPYC).", "phonopy, phonon dispersion from given force constants (1 atom): 2 s on 4 vCPUs (AMD EPYC).", "Together these used 1.8 vCPU-hours."]}}